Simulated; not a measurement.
{"formula": "K2MgB4N4H20", "space_group": "I4_1/a", "property": "orbital make-up of the electronic states", "method": {"name": "r²SCAN, with Löwdin's projections of the states", "program": "our DFT code", "known_error": "In our tests on 61 crystals, our DFT code and VASP agreed within 0.05 eV on a centre and 1 point on a share nine times in ten, but another choice of orbitals often changes a share by 10 to 60% of itself, and typically moves a centre by 0.1 eV, or by 0.3 for an early metal's d and 0.7 for a metal's p."}, "notes": ["Our DFT code projects the states on free atoms' orbitals, made orthogonal by Löwdin's method, and our own script averages over energy, so counts and shares are approximate.", "A shell's centre is the mean energy of the middle 80% of its filled states, over all its element's atoms, and its marks are the means around their 10% and 90% points. Its count includes its share of the bonds, so a formally empty shell has one too.", "What a shell has below the lowest energy that is counted, as in the 2s bands of N, O and F, is left out, so its count can be short.", "Energies are from the valence-band top, and states are counted down to −12 eV, or −17 for K 3p. A shell may have gaps between its marks, so its centre is a mean and needn't be a level. Weight in a distant band can pull a mark far out, and the centre too.", "The shares of the highest filled and the lowest empty state are means over any states that are degenerate with them. Those within 0.3 eV can differ, since a flatter band nearby can outweigh that state.", "The remaining notes are on the crystal's structure and ground state.", "The gap in r²SCAN is typically 20 to 30% too narrow, by our tests."], "caution": "Some of these results are doubtful; see the notes after them.", "values": {"filled_shells": {"K 3p": {"electrons_per_atom": 6.0, "centre_eV": -11.91, "lower_mark_eV": -12.0, "upper_mark_eV": -11.9}, "B 2p": {"electrons_per_atom": 2.5, "centre_eV": -1.9, "lower_mark_eV": -4.2, "upper_mark_eV": -0.4}, "N 2p": {"electrons_per_atom": 4.4, "centre_eV": -3.74, "lower_mark_eV": -6.5, "upper_mark_eV": -0.3}, "H 1s": {"electrons_per_atom": 0.8, "centre_eV": -3.15, "lower_mark_eV": -6.8, "upper_mark_eV": -0.4}}, "shares_within_0.3_eV_of_the_valence_band_top_percent": {"N 2p": 44, "H 1s": 33, "B 2p": 18, "the rest": 5}, "shares_within_0.3_eV_of_the_conduction_band_bottom_percent": {"B 2p": 25, "H 1s": 20, "N 2p": 2, "the rest": 54}, "shares_of_the_highest_filled_state_percent": {"N 2p": 46, "H 1s": 32, "B 2p": 17, "the rest": 5}, "shares_of_the_lowest_empty_state_percent": {"B 2p": 27, "H 1s": 17, "N 2p": 1, "the rest": 55}}, "structure": {"origin_choice": 2, "cell": {"a": 9.523, "c": 13.433}, "sites": [["K", "8c", 0, 0, 0], ["Mg", "4b", 0, 0.25, 0.625], ["B", "16f", 0.0217, -0.0092, 0.7545], ["N", "16f", 0.1114, 0.1211, 0.7217], ["H", "16f", -0.0072, 0.0906, 0.316], ["H", "16f", 0.076, 0.4257, 0.1765], ["H", "16f", 0.0717, 0.3872, 0.4669], ["H", "16f", 0.095, 0.4704, 0.7822], ["H", "16f", 0.1596, 0.4557, 0.5564]], "relaxed_in": "r²SCAN", "starting_structure": "a measured one from the Crystallography Open Database"}, "ground_state": {"method": "r²SCAN", "program": "our DFT code", "energy_above_hull_meV_per_atom": 34, "magnetic_order": "none"}, "notes_on_the_results": {"notes": ["The highest energy at which K 3p holds most of the states is −11.79 eV, and the next band begins 4.75 eV above that.", "The rest of the states lies in shells that aren't named, such as most elements' outer s, or in no orbital, as between the atoms. At the conduction-band bottom it is so large that the named shells are a poor description. Most metals' empty p shells aren't projected on, so their neighbours' counts and shares take in part of that weight."]}, "run_times": {"this_property": ["Our DFT code, r²SCAN single point with density of states (62 atoms, 4×4×4 k-mesh, 9×9×9 k-mesh for the density of states): 73 s on 16 vCPUs (AMD EPYC)."]}}